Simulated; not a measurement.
{"formula": "PtCu5Al6", "space_group": "Immm", "property": "optical response and colour of a metal", "method": {"name": "r²SCAN", "program": "dft", "known_error": "In our tests on 21 metals, its reflectance near 633 nm missed the measured one by 4 percentage points in the median, but by 19 to 28 in copper, TiN and AuAl₂, and in an earlier test by 38 in VN."}, "notes": ["The spectrum is that of independent particles, without local fields or spin–orbit coupling. The free electrons' damping isn't calculated, but taken as 0.1 eV. The transitions between bands are smeared by 0.1 eV, and their lifetimes, which would smooth peaks and dips, are left out.", "A reflectance is a flat surface's at normal incidence, and the colour is that of its mirror reflection in daylight. They and ε are means over polarisations. The film is free-standing and has that mean ε, and the sunlight is AM1.5G. The sphere is far smaller than the wavelength, and a value for a range is a mean over photon energy.", "r²SCAN puts the filled d bands of Cu too high, so any transitions from them begin too low, in a true metal by some tenths of an eV.", "The lowest plasmon is taken as the first energy at which ε₁ rises through zero with an ε₂ under 2, or under 5 if that zero is sharp. The strongest peak of energy loss can lie far higher. Over 8 eV ε₁ often grazes zero, so the plasmon can be many eV wide, and another zero could have counted. Its energy hasn't been tested against measurement."], "values": {"unscreened_plasma_energy_of_free_electrons_eV": 5.68, "least_unscreened_plasma_energy_over_polarisations_eV": 5.11, "polarisation_of_plasmon_and_onset": "along c", "lowest_plasmon_eV": 17.33, "interband_onset_eV": null, "reflectance_percent": {"450 nm": 69, "550 nm": 68, "633 nm": 70, "650 nm": 71}, "permittivity_at_633_nm": {"ε1": -15, "ε2": 31}, "interband_ε2": {"0.5 eV": 73, "0.75 eV": 47, "1 eV": 37, "1.25 eV": 44, "1.5 eV": 42, "2 eV": 29, "3 eV": 14, "5 eV": 5.6}, "plasmonic_quality_−ε1/ε2_at_633_nm": 0.48, "colour_CIELAB": {"L*": 86, "a*": 1, "b*": -1, "C*": 1}, "sunlight_absorbed_by_an_opaque_piece_percent": 29, "daylight_through_a_10_nm_film_percent": 14, "width_of_hyperbolic_range_eV": 0.0, "absorption_of_a_small_sphere_in_water_um2_per_um3": {"400 to 700 nm": 10, "700 to 1350 nm": 3.2}, "mean_interband_ε2_from_800_to_2500_nm": 46}, "structure": {"cell": {"a": 4.255, "b": 5.862, "c": 12.665}, "sites": [["Pt", "2a", 0, 0, 0], ["Cu", "2d", 0.5, 0, 0.5], ["Cu", "4i", 0, 0, 0.3332], ["Cu", "4j", 0.5, 0, 0.1679], ["Al", "4h", 0, 0.243, 0.5], ["Al", "8l", 0, 0.2534, 0.1689]], "relaxed_in": "r²SCAN", "starting_structure": "a calculated one from the Alexandria database"}, "ground_state": {"method": "r²SCAN", "program": "dft", "energy_above_hull_meV_per_atom": 69, "magnetic_order": "none"}, "notes_on_the_results": {"notes": ["The free electrons' plasma energy is 5.68 eV (5.8 along a, 5.1 along b and 6.1 along c). The plasmon is given for light polarised along c, where the crystal conducts best. That polarisation's ε₁ first rises through zero at 1.07 eV, but with an ε₂ of 40 that is too damped to count as a plasmon. The lowest zero that is sharp, or has little loss, is the plasmon at 17.33 eV.", "For light polarised along c, the ε₂ of the transitions between bands is already over 1 at 0.3 eV, the lowest energy that is looked at, so no onset is given. A clear window, in which it stays under 1 just above the plasmon, is looked for only where the plasmon lies under 5 eV.", "At 633 nm, depending on the polarisation, it reflects 72% along a, 69% along b and 70% along c, a contrast of 4 points by the unrounded values.", "The absorption of a small sphere of it in water has no strong, clear peak between 0.5 and 5 eV, but rises to 89 μm² per μm³ by 5 eV. The sphere's plasmon needs ε₁ near −3.5 and a small ε₂.", "From 1.07 eV to 1.61 eV, ε₁ is negative for one polarisation and positive for another. But to count as hyperbolic it has to be larger in size than ε₂ in both, and no such range is 0.05 eV wide. Within that stretch it comes nearest at 1.24 eV, where ε is −20 + 49i along a, 4.9 + 40i along b and 1.5 + 48i along c."]}, "run_times": {"this_property": ["r²SCAN single point with independent-particle optics (12 atoms, 432 k-points, 122 bands, k·p interpolation between the k-points): 2.3 min on 4 vCPUs (AMD EPYC)."]}}